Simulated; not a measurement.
{"formula": "LaAtBr2", "space_group": "P2_1/m", "property": "spin–orbit splittings at the band edges", "method": {"name": "r²SCAN with spin–orbit coupling", "program": "dft", "known_error": "In our tests on 11 semiconductors with no atom heavier than tellurium, r²SCAN's split-off energies were typically 5% under the measured ones (in Carrier and Wei, arXiv:cond-mat/0403409), while its gaps are usually too narrow, and its spin splittings have had only one test against measurement (Sakano et al., arXiv:1205.3005)."}, "notes": ["The bands, and so the gap, were made self-consistent with spin–orbit coupling, with no atom moved.", "The crystal has an inversion, which with time reversal keeps every level twofold, so no band's spins are split.", "The remaining notes are on the crystal's structure and ground state.", "Nearly all the compounds of At from which the hull is built are copies of like elements' compounds, so a missing competing phase is likelier than usual.", "Spin–orbit coupling, left out unless a result names it, is strong in At. In our r²SCAN tests it raised four astatides' formation energies by 0.2 eV per At atom, lowered KAtF₄'s by as much, and narrowed the astatides' gaps by up to 0.9 eV.", "The gap of a halide in r²SCAN+rVV10 is typically 25 to 35% too narrow, by our tests.", "With spin–orbit coupling a gap in r²SCAN+rVV10 is usually too narrow, so it needn't be nearer the real one than the gap without."], "values": {"r²SCAN_gap_without_the_coupling_eV": 2.67, "r²SCAN_gap_with_the_coupling_eV": 2.03, "valence_top_at": "Γ", "conduction_bottom_at": "Γ", "valence_spin_splitting_meV": 0, "valence_spin_splitting_coefficient_α_eV_Å": 0, "conduction_spin_splitting_meV": 0, "conduction_spin_splitting_coefficient_α_eV_Å": 0}, "structure": {"cell": {"a": 7.791, "b": 4.607, "c": 8.355, "beta": 114.88}, "sites": [["La", "2e", 0.1746, 0.25, 0.3391], ["At", "2e", 0.7593, 0.25, 0.9306], ["Br", "2e", 0.0987, 0.25, 0.6821], ["Br", "2e", 0.6035, 0.25, 0.4085]], "relaxed_in": "r²SCAN+rVV10", "starting_structure": "a guess, made by putting other elements into another crystal's structure, with its cell estimated from like compounds, by learned potentials and a fit to DFT's volumes"}, "ground_state": {"method": "r²SCAN+rVV10", "program": "dft", "energy_above_hull_meV_per_atom": 1, "magnetic_order": "none"}, "notes_on_the_results": {"notes": ["Without the coupling, the valence edge at Γ has three levels within 340 meV. With it, the second pair of levels there lies 277 meV lower than the first, and the third 1.22 eV lower. The closest fit to one threefold level has a split-off energy of 1.06 eV. That doesn't count as a value, since levels so far apart may be unrelated, and fit by chance.", "Without the coupling, the conduction edge isn't a threefold level that lies clear of the other bands, so it gets no split-off energy."]}, "run_times": {"this_property": ["r²SCAN single point, 2 runs (8 atoms): 8 s (36 k-points) and 25 s (144 k-points) on 4 vCPUs (Intel Xeon).", "r²SCAN single point with band energies, 2 runs (8 atoms, 36 k-points): 13 s (bands at 11 k-points) and 35 s (bands at 96 k-points) on 4 vCPUs (Intel Xeon).", "r²SCAN+SOC single point with band energies (8 atoms, 36 k-points, with a search for the band edges over many further k-points): 93 s on 16 vCPUs (AMD EPYC).", "Together these used 30 vCPU-minutes."]}}